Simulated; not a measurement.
{"material": "amorphous Sb₃₇Ge₂₇Te₃₆", "family": "selector and phase-change alloys", "design": {"base": "Te", "second": "Ge", "second_percent": 27, "third": "Sb", "third_percent": 37, "fourth": null, "fourth_percent": 0}, "nominal_atomic_percent": {"Ge": 27.0, "Sb": 37.0, "Te": 36.0}, "method": "One cell of this glass, which learned potentials quenched from the melt and DFT then relaxed. One cell's values scatter about the glass's. The melts were cooled under a load, which was chosen to bring six trial glasses near their measured densities. So fast a quench leaves more disorder than a real glass has, and the composition may really crystallise or unmix. VASP then calculated the cells in r²SCAN+rVV10 at one k-point, without spin. A learned potential proposes how the ions follow a strain or a field, and directions in which it slides are pinned. That can leave one cell's modulus a fifth too high. The moduli are Voigt's averages, an upper bound. Neighbours are counted within 0.4 Å of the sum of their covalent radii but not across four-membered rings, and their means are over the atoms. The mean bond length averages each kind of bond's median. The formation energy is from the elements' crystals and molecules, with no correction. The electrons' responses are plain r²SCAN's. The spectrum is of independent electrons on a finer mesh, with the empty bands raised by HSE06's shift. Tauc's line is fitted where α is 100,000 to 400,000 per cm. The index is at 1550 nm, from that spectrum alone. The index leaves out the defects' absorption, below the Tauc gap or under 0.25 eV in r²SCAN. A nearly gapless cell's index can be a fifth from the others'.", "check_against_measurements": {"summary": "Against measurements on chalcogenide films and glasses, this method's mean error, and its root-mean-square error in a change, were: density 3% low and 4% (32 cases, and 1 with no value); Young's modulus 14% low and 20% (32 cases); index 7% high and 11% (18 cases); dielectric constant κ 4% high and 24% (8 cases, and 2 with no value); Tauc gap 22% low and 29% (27 cases). Over amorphous materials of all sorts, they were 1% high and 2% for 50 bond lengths, and 1% high and 13% for 53 coordination numbers. Between like materials the Tauc gap did no better than predicting no change. There were too few cases to judge dielectric constant κ. No formation energy or thermal conductivity was compared.", "properties": {"density": {"bar": "met", "least_change_taken_as_resolved": "10%"}, "Young's modulus": {"bar": "missed, with an error in a change of 20%, against a bar of 13% and 44% for predicting no change", "least_change_taken_as_resolved": "22%"}, "refractive index": {"bar": "missed, with an error in a change of 11%, against a bar of 3.5% and 22% for predicting no change", "least_change_taken_as_resolved": "13%"}, "mean bond length": {"bar": "missed, with an error in a change of 2.7% among films, against a bar of 2% and 22% for predicting no change", "least_change_taken_as_resolved": "4%"}, "mean coordination number": {"bar": "missed, with an error in a change of 13% (15% among films), against a bar of 10% and 69% for predicting no change", "least_change_taken_as_resolved": "17%"}}, "failed": {"Tauc gap, between like materials": "an error in a change of 29%, against a bar of 9% and 24% for predicting no change"}}, "atoms_in_the_cell": {"Ge": 28, "Sb": 38, "Te": 37}, "density_g_per_cm3": 5.666, "youngs_modulus_gpa": 24.704, "mean_coordination": 2.951, "mean_bond_length_angstrom": 2.744, "formation_energy_ev_per_atom": 0.072, "static_dielectric_constant": 36.64, "refractive_index": 4.977, "tauc_gap_ev": 0.53, "bulk_modulus_gpa": 21.689, "shear_modulus_gpa": 9.428, "electronic_dielectric_constant": 20.327, "hse06_gap_between_levels_at_gamma_ev": 0.495, "failures": [], "structure_from_the_learned_potential": {"cubic_cell_side_angstrom": 14.81, "positions_angstrom": {"Ge": [[2.762, 12.495, 12.695], [14.687, 14.38, 10.902], [0.619, 11.926, 6.697], [1.877, 13.074, 10.465], [6.391, 3.891, 11.471], [7.509, 6.045, 11.696], [4.672, 8.879, 10.238], [11.758, 14.513, 13.744], [8.472, 0.154, 4.77], [12.197, 0.717, 4.718], [9.798, 2.301, 11.567], [13.677, 10.307, 6.12], [4.574, 7.538, 8.058], [6.329, 3.039, 13.734], [3.356, 1.764, 11.541], [12.538, 11.056, 0.505], [9.735, 5.975, 12.732], [8.031, 6.507, 9.3], [10.932, 0.119, 11.403], [14.03, 13.723, 13.181], [6.229, 5.129, 0.258], [10.653, 12.382, 14.429], [10.529, 8.331, 13.074], [9.695, 4.431, 14.626], [5.252, 2.53, 4.367], [13.625, 5.051, 12.469], [0.327, 3.126, 9.438], [0.926, 1.711, 11.315]], "Sb": [[2.803, 0.05, 6.84], [2.341, 0.034, 3.936], [8.744, 2.009, 14.049], [12.595, 14.415, 9.235], [1.185, 9.819, 0.371], [14.576, 7.29, 14.231], [13.968, 8.406, 7.948], [11.378, 1.375, 1.084], [3.877, 4.249, 10.664], [9.809, 11.165, 12.183], [0.032, 3.077, 5.71], [5.904, 7.306, 13.501], [4.128, 14.506, 9.963], [6.336, 13.407, 5.258], [10.46, 5.687, 8.469], [11.828, 7.694, 3.446], [0.873, 5.861, 5.163], [1.647, 12.341, 1.767], [1.403, 10.876, 9.069], [10.92, 10.489, 3.402], [11.295, 8.631, 8.969], [6.703, 8.846, 2.549], [12.097, 8.337, 0.485], [2.396, 8.756, 4.701], [3.351, 9.974, 13.368], [1.542, 14.188, 14.394], [9.534, 3.509, 6.057], [13.702, 12.409, 2.62], [8.175, 8.423, 0.127], [4.24, 1.406, 14.07], [8.043, 9.881, 6.473], [8.322, 12.807, 0.899], [8.141, 11.158, 3.334], [11.237, 4.547, 11.111], [5.303, 8.725, 5.788], [6.589, 6.207, 5.092], [2.522, 3.538, 0.281], [3.028, 8.22, 1.922]], "Te": [[12.743, 11.479, 9.398], [2.605, 11.623, 4.987], [6.137, 5.279, 7.845], [14.505, 2.657, 13.344], [2.304, 2.83, 7.56], [2.069, 8.606, 11.274], [7.349, 10.871, 13.666], [3.031, 5.482, 13.079], [9.302, 6.803, 5.463], [12.602, 8.059, 11.384], [8.722, 13.624, 11.156], [5.65, 0.959, 6.737], [9.846, 0.715, 6.929], [10.316, 13.958, 3.196], [4.759, 10.718, 1.837], [0.18, 5.575, 10.228], [5.218, 13.303, 12.271], [7.946, 2.476, 3.646], [14.252, 9.357, 3.669], [8.374, 5.544, 1.767], [7.777, 2.362, 9.889], [12.128, 4.206, 0.585], [4.177, 10.862, 8.458], [7.707, 12.426, 7.561], [0.649, 6.101, 1.763], [4.932, 0.32, 2.798], [11.246, 11.219, 6.137], [1.928, 2.808, 3.604], [7.686, 9.087, 9.181], [14.56, 14.353, 6.396], [2.219, 6.38, 7.669], [13.823, 0.618, 2.3], [13.832, 11.138, 12.987], [4.486, 4.691, 2.088], [11.714, 3.428, 4.279], [13.087, 6.394, 6.19], [12.858, 2.616, 8.387]]}}, "structure_relaxed_by_dft": {"cubic_cell_side_angstrom": 14.942, "positions_angstrom": {"Ge": [[2.781, 12.615, 12.826], [14.834, 14.508, 10.974], [0.688, 11.985, 6.662], [1.882, 13.155, 10.572], [6.505, 3.881, 11.611], [7.59, 6.073, 11.879], [4.565, 8.99, 10.388], [11.899, 14.668, 13.801], [8.519, 0.089, 4.868], [12.415, 0.374, 4.552], [9.944, 2.348, 11.657], [13.751, 10.418, 6.148], [4.505, 7.608, 8.166], [6.414, 3.028, 13.884], [3.385, 1.74, 11.694], [12.577, 11.226, 0.435], [9.856, 6.014, 12.836], [8.035, 6.628, 9.482], [11.076, 0.136, 11.462], [14.168, 13.848, 13.255], [6.308, 5.135, 0.274], [10.688, 12.587, 14.522], [10.609, 8.402, 13.145], [9.795, 4.451, 14.721], [5.348, 2.611, 4.606], [13.738, 5.12, 12.537], [0.386, 3.157, 9.537], [0.932, 1.732, 11.442]], "Sb": [[2.795, 0.115, 7.01], [2.445, 0.118, 4.057], [8.853, 2.013, 14.126], [12.739, 14.478, 9.302], [1.205, 9.937, 0.439], [14.735, 7.482, 14.355], [13.95, 8.429, 7.949], [11.493, 1.408, 0.979], [3.993, 4.206, 10.79], [9.844, 11.342, 12.285], [14.91, 3.046, 5.824], [6.041, 7.36, 13.683], [4.156, 14.606, 10.103], [6.304, 13.586, 5.459], [10.427, 5.776, 8.581], [11.889, 7.919, 3.34], [0.794, 5.839, 5.251], [1.624, 12.528, 1.772], [1.394, 10.96, 9.146], [10.904, 10.678, 3.303], [11.296, 8.612, 9.054], [6.733, 8.951, 2.565], [12.203, 8.498, 0.427], [2.67, 8.732, 4.715], [3.315, 10.083, 13.478], [1.518, 14.346, 14.513], [9.854, 3.285, 6.133], [13.795, 12.454, 2.588], [8.341, 8.48, 0.198], [4.293, 1.42, 14.227], [8.187, 10.097, 6.715], [8.32, 12.949, 0.853], [8.12, 11.319, 3.328], [11.35, 4.611, 11.172], [5.386, 8.865, 5.936], [6.675, 6.301, 5.292], [2.594, 3.599, 0.239], [3.136, 8.297, 1.865]], "Te": [[12.955, 11.593, 9.318], [2.69, 11.536, 4.883], [6.176, 5.35, 7.982], [14.576, 2.723, 13.427], [2.376, 2.892, 7.618], [1.871, 8.856, 11.395], [7.423, 10.901, 13.794], [3.151, 5.514, 13.151], [9.341, 6.958, 5.666], [12.683, 8.125, 11.428], [8.796, 13.8, 11.232], [5.736, 1.042, 6.903], [9.953, 0.554, 7.013], [10.229, 14.112, 3.102], [4.816, 10.756, 1.664], [0.234, 5.612, 10.329], [5.269, 13.323, 12.358], [8.087, 2.511, 3.891], [14.318, 9.434, 3.687], [8.471, 5.532, 1.759], [7.914, 2.397, 9.986], [12.25, 4.209, 0.569], [4.211, 10.962, 8.614], [7.678, 12.639, 7.803], [0.686, 6.194, 1.682], [5.076, 0.455, 2.949], [11.324, 11.397, 6.02], [1.874, 2.824, 3.627], [7.495, 9.203, 9.35], [14.808, 14.488, 6.426], [2.155, 6.39, 7.739], [13.93, 0.56, 2.223], [13.939, 11.256, 13.12], [4.54, 4.67, 2.104], [12.078, 3.13, 4.332], [13.105, 6.467, 6.142], [13.061, 2.682, 8.433]]}}, "run_times": ["melt and quench on a learned NEP in LAMMPS, and an anneal on PET-MAD-S 1.6, 6 runs (97 to 103 atoms): 793 to 879 s each on 4 vCPUs (AMD EPYC).", "r²SCAN+rVV10 relaxation in VASP, 6 runs (97 to 103 atoms): 616 to 933 s each on 16 vCPUs (AMD EPYC, Intel Xeon).", "r²SCAN response to a field in VASP, with no result, 2 runs: 59 to 64 s each on 16 vCPUs (AMD EPYC).", "r²SCAN+rVV10 elastic constants in VASP, 6 runs (97 to 103 atoms): 690 to 1,100 s each on 16 vCPUs (AMD EPYC, Intel Xeon).", "HSE06 levels in VASP, 4 runs (97 to 103 atoms): 133 to 244 s each on 16 vCPUs (AMD EPYC, Intel Xeon).", "r²SCAN optical spectrum in VASP, 4 runs (97 to 103 atoms): 364 to 557 s each on 16 vCPUs (AMD EPYC).", "r²SCAN response to a field in VASP, 2 runs (97 to 103 atoms): 1,710 to 1,745 s each on 16 vCPUs (Intel Xeon).", "r²SCAN+rVV10 force constants in VASP, 2 runs (97 to 103 atoms): 494 to 683 s each on 16 vCPUs (AMD EPYC)."]}